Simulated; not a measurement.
{"formula": "YMgZnIn", "space_group": "F-43m", "property": "relaxed structure and formation energy", "method": {"name": "r²SCAN", "program": "dft", "known_error": "On alloys and other crystals with few anions or none in our tests, it missed measured formation enthalpies by 0.05 eV per atom and volumes by 1.5% on average. Its competing phases and elements may have used any of our builds. Put on one zero, their energies agreed within 0.13 meV per atom in nine of ten, but about one magnetic run in fifty ended in another state."}, "notes": ["A learned potential took the relaxation's first steps, and DFT finished it. No distortion of lower symmetry was looked for, except any that an order of spins or orbitals brings, so the crystal may be unstable against one.", "The hull is built from a list of measured and predicted phases of these elements, in the same method. Most of those were relaxed by a learned potential and then loosely by DFT, which in a few left the potential's cell as it was.", "In our tests the cohesive energies of 22 transition metals missed by 0.4 eV per atom on average, and a compound carries its elements' errors in proportion.", "The states at the Fermi level are averaged over about 0.1 eV.", "Our list of phases has no other structure of this formula, so none was compared."], "values": {"formation_energy_eV_per_atom": -0.363, "energy_above_hull_meV_per_atom": 87, "cohesive_energy_eV_per_atom": 2.79, "band_gap_eV": 0.0, "states_at_fermi_level_per_eV_per_atom": 0.25, "unenhanced_sommerfeld_coefficient_mJ_per_K2_per_mol_of_atoms": 0.58, "density_g_per_cm3": 5.52, "volume_Å3_per_atom": 22.06, "magnetic_order": "none", "dimensions_of_bonding": 3, "is_polar": false, "nearest_neighbours_Å": {"Mg–Zn": 3.06, "Y–In": 3.06, "Y–Zn": 3.06}, "neighbours": {"Y": "4 Zn at 3.06 Å, 4 In at 3.06 Å and 6 Mg at 3.53 Å", "Mg": "4 Zn at 3.06 Å, 4 In at 3.06 Å and 6 Y at 3.53 Å", "Zn": "4 Mg at 3.06 Å, 4 Y at 3.06 Å and 6 In at 3.53 Å", "In": "4 Y at 3.06 Å, 4 Mg at 3.06 Å and 6 Zn at 3.53 Å"}, "lowest_mixture_of_other_formulas": [{"formula": "YMgIn", "space_group": "P-62m", "share_of_atoms": 0.45, "formation_energy_eV_per_atom": -0.524, "structure_is_from": "the Materials Project"}, {"formula": "YMgZn5", "space_group": "Pnma", "share_of_atoms": 0.35, "formation_energy_eV_per_atom": -0.318, "structure_is_by_analogy": true}, {"formula": "YMgIn2", "space_group": "P4/mmm", "share_of_atoms": 0.2, "formation_energy_eV_per_atom": -0.517, "structure_is_from": "Alexandria"}], "energy_above_that_mixture_meV_per_atom": 87}, "structure": {"cell": {"a": 7.067}, "sites": [["Y", "4a", 0, 0, 0], ["Mg", "4b", 0.5, 0.5, 0.5], ["Zn", "4c", 0.25, 0.25, 0.25], ["In", "4d", 0.75, 0.75, 0.75]], "relaxed_in": "r²SCAN", "before_relaxation": {"source": "a calculated one from the Alexandria database", "space_group": "F-43m", "cell": {"a": 7.118}, "sites": [["Y", "4a", 0, 0, 0], ["Mg", "4b", 0.5, 0.5, 0.5], ["Zn", "4c", 0.25, 0.25, 0.25], ["In", "4d", 0.75, 0.75, 0.75]]}}, "notes_on_the_results": {"notes": ["The formation energy is relative to hcp Y (ferromagnetic in r²SCAN, unlike the real metal; the moments lower that metal by about 40 meV per Y atom), hcp Mg, hcp Zn and tetragonal In.", "No lower state came from starting with parallel spins.", "It has no gap, as the valence and conduction bands overlap, by at least 0.69 eV."]}, "run_times": {"relaxation_and_ground_state": ["The learned potential PET-MAD, first guess at the structure, which DFT may not use (4 atoms): 13 s on 4 vCPUs (AMD EPYC).", "r²SCAN single point, 4 runs (4 atoms): from 5 s (7×7×7 k-mesh, light settings) to 9 s (5×5×5 k-mesh, spin-polarised) on 4 vCPUs (AMD EPYC), summing to 29 s.", "r²SCAN relaxation, 2 runs (4 atoms): 9 s (432 k-points, 3 steps) and 15 s (13×13×13 k-mesh, 4 steps) on 4 vCPUs (AMD EPYC).", "r²SCAN single point with band energies, 4 runs (4 atoms, 8×8×8 k-mesh): from 5 s (bands at 25 k-points) to 13 s (bands at 300 k-points) on 4 vCPUs (AMD EPYC), summing to 32 s.", "Together these used 6.5 vCPU-minutes."]}}